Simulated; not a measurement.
{"material": "amorphous Y₀.₇P₀.₃O₁.₈ on SiGe", "family": "amorphous insulators on silicon, germanium and other cubic channels", "design": {"channel": "SiGe", "host": "Y", "guest": "P", "share": 0.3, "nitrogen": 0}, "what": "band alignment of amorphous Y₀.₇P₀.₃O₁.₈ and SiGe(001), as the mean of 10 stacks", "method": "A stack is periodic, with two abrupt interfaces on SiGe(001), and has no native oxide, interlayer, hydrogen or fixed charge. The insulator has just enough extra anions to take the electrons of the faces' cut bonds. The channel is an unstrained, ordered cell of eight atoms, and not a random alloy. The insulator was melted and quenched between the faces by the learned potential PET-MAD, with every mass set to 25 u, under restraints that keep the channel whole, its back bonds free of anions, the anions apart and the film unpolarised. Then r²SCAN relaxed it for up to about eight steps at one k-point, with the channel's inner planes held, and lined up the two sides by the potentials at their atoms. The insulator's edges are medians over 6 cells of the glass alone, which PET-MAD quenched and r²SCAN relaxed. They are from PBE0 with 1/ε∞ of exact exchange, in one snapshot of PET-MAD's zero-point and 300 K vibrations. The channel's edges are HSE06's at r²SCAN's lattice, with the valence edge raised as spin–orbit coupling raises r²SCAN's. The code is our DFT code, but for the channel's lattice and spin–orbit shift and the glass's ε∞, which are VASP's. The optical permittivity is from r²SCAN in VASP.", "check_against_measurements": {"summary": "This method failed its check, against internal photoemission from one group on 12 channels and photoemission from seven groups on silicon. Between channels, a change in the insulator's conduction edge over the channel's valence edge was 0.68 eV off (root mean square), where 0.5 was allowed and predicting no change gives 0.70. A change of insulator was 0.69 eV off for electrons, against 0.64, and 0.87 for holes, against 0.92. Without silica, both were about twice as far off as predicting no change. Against internal photoemission, the conduction edges of insulators other than silica lay 0.5 eV too low on silicon, on average, and 0.5 eV too high on germanium. Barriers for holes were 0.7 eV too high on average, and Al₂O₃'s and HfO₂'s on silicon 0.9 to 2.3 eV too high. Nine of the alloy channels weren't compared, SiGe among them. The channel's gap, which the barrier for electrons subtracts, is unchecked, as are the density, the permittivity and the bonds.", "properties": {}}, "caveats": ["The potential feels no long-range field, and it sets where the ions near the interface end up, and so the interface's dipole. Melting eight pairs again in r²SCAN moved their mean barriers by up to 0.7 eV, and the standard errors leave that out.", "A stack has a gap if r²SCAN gives it over 0.3 eV at its one k-point. The others are averaged in, and the mean is unsound if they are the majority.", "By our own rule, a cell is partly crystallised if its cations' strongest Bragg peak is over half a perfect crystal's. Glassy ones have 0.15 to 0.4 of it, and some lie between.", "The hybrid's gaps of these glasses can miss those of real films by about 2 eV either way. Silica's is 9.9 eV against a measured 8.9 (Afanas'ev and Stesmans, 2000)."], "percent_of_stacks_with_a_gap": 100.0, "channel_gap_ev": 0.881, "values": {"electron_barrier_ev": 2.742, "hole_barrier_ev": 3.435, "insulator_gap_ev": 7.058, "density_g_cm3": 4.245, "optical_permittivity": 3.169}, "standard_errors_of_sampling": {"electron_barrier_ev": 0.192, "hole_barrier_ev": 0.188, "insulator_gap_ev": 0.112, "density_g_cm3": 0.037, "optical_permittivity": 0.023}, "standard_deviation_between_stacks_ev": 0.567, "with_the_glass_edges_from": {"r2scan": {"electron_barrier_ev": 2.014, "hole_barrier_ev": 2.028}, "hse06": {"electron_barrier_ev": 2.314, "hole_barrier_ev": 2.772}, "dielectric_dependent_pbe0_at_rest": {"electron_barrier_ev": 2.878, "hole_barrier_ev": 3.564}}, "partly_crystallised_but_counted_with_the_rest": {"stacks": "0 of 10", "cells_of_the_glass": "0 of 6"}, "definitions": "The barrier for holes is the channel's valence edge less the insulator's, and that for electrons is the insulator's conduction edge less the channel's. By our own rule, the glass's valence edge passes over one filled level for every 20 anions, which in oxides usually puts it 0.2 to 0.7 eV under the highest, and with nitrogen can put it further. Its conduction edge passes over up to as many empty levels that are spread over fewer than ten atoms.", "run_times": ["r²SCAN and HSE06 on the channel's crystal in our DFT code (8 atoms): 40 s on 16 vCPUs (AMD EPYC).", "melt, quench and vibrations of the glass with PET-MAD, 6 runs (101 atoms): 1,452 to 2,289 s each on 4 vCPUs (AMD EPYC).", "r²SCAN relaxation of the glass in our DFT code, 6 runs (101 atoms): 129 to 437 s each on 16 vCPUs (AMD EPYC).", "levels of the glass in our DFT code, once with HSE06 and twice with dielectric-dependent PBE0, 6 runs (101 atoms): 184 to 382 s each on 16 vCPUs (AMD EPYC).", "melt and quench of the insulator on the channel with PET-MAD, 10 runs (216 atoms): 576 to 1,354 s each on 16 vCPUs (AMD EPYC, Intel Xeon).", "r²SCAN relaxation of the stack in our DFT code, 10 runs (216 atoms): 161 to 466 s each on 16 vCPUs (AMD EPYC, Intel Xeon)."]}